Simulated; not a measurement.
{"formula": "La2GaSn8", "space_group": "P4/mmm", "property": "optical response and colour of a metal", "method": {"name": "r²SCAN", "program": "dft", "known_error": "In our tests on 21 metals, its reflectance near 633 nm missed the measured one by 4 percentage points in the median, but by 19 to 28 in copper, TiN and AuAl₂, and in an earlier test by 38 in VN."}, "notes": ["The spectrum is that of independent particles, without local fields or spin–orbit coupling. The free electrons' damping isn't calculated, but taken as 0.1 eV. The transitions between bands are smeared by 0.1 eV, and their lifetimes, which would smooth peaks and dips, are left out.", "A reflectance is a flat surface's at normal incidence, and the colour is that of its mirror reflection in daylight. They and ε are means over polarisations. The film is free-standing and has that mean ε, and the sunlight is AM1.5G. The sphere is far smaller than the wavelength, and a value for a range is a mean over photon energy.", "r²SCAN misplaces the f levels of La, so the transitions from or to them are unreliable.", "The lowest plasmon is taken as the first energy at which ε₁ rises through zero with an ε₂ under 2, or under 5 if that zero is sharp. The strongest peak of energy loss can lie far higher. Over 8 eV ε₁ often grazes zero, so the plasmon can be many eV wide, and another zero could have counted. Its energy hasn't been tested against measurement.", "The remaining notes are on the crystal's structure and ground state.", "r²SCAN puts grey tin, the reference for Sn, about 0.1 eV per atom too far below white tin, the metal (against the real difference in Mehl et al., arXiv:2010.07168). So a metal's formation energy can be about 0.1 eV too high for each Sn atom, as our fit to measured intermetallics also finds, with a wide scatter. That changes its energy above the hull only where elemental Sn is a competing phase."], "values": {"unscreened_plasma_energy_of_free_electrons_eV": 4.71, "least_unscreened_plasma_energy_over_polarisations_eV": 3.71, "polarisation_of_plasmon_and_onset": "across c", "lowest_plasmon_eV": 13.37, "interband_onset_eV": null, "reflectance_percent": {"450 nm": 69, "550 nm": 72, "633 nm": 72, "650 nm": 72}, "permittivity_at_633_nm": {"ε1": -17, "ε2": 28}, "interband_ε2": {"0.5 eV": 134, "0.75 eV": 90, "1 eV": 59, "1.25 eV": 41, "1.5 eV": 34, "2 eV": 27, "3 eV": 12, "5 eV": 5.5}, "plasmonic_quality_−ε1/ε2_at_633_nm": 0.61, "colour_CIELAB": {"L*": 88, "a*": -1, "b*": 2, "C*": 2}, "sunlight_absorbed_by_an_opaque_piece_percent": 25, "daylight_through_a_10_nm_film_percent": 16, "width_of_hyperbolic_range_eV": 0.0, "absorption_of_a_small_sphere_in_water_um2_per_um3": {"400 to 700 nm": 12, "700 to 1350 nm": 2.7}, "mean_interband_ε2_from_800_to_2500_nm": 66}, "structure": {"cell": {"a": 4.632, "c": 14.344}, "sites": [["La", "2g", 0, 0, 0.3338], ["Ga", "1a", 0, 0, 0], ["Sn", "2e", 0, 0.5, 0.5], ["Sn", "2h", 0.5, 0.5, 0.3085], ["Sn", "4i", 0, 0.5, 0.1418]], "relaxed_in": "r²SCAN", "starting_structure": "a calculated one from the Alexandria database"}, "ground_state": {"method": "r²SCAN", "program": "dft", "energy_above_hull_meV_per_atom": 115, "magnetic_order": "none"}, "notes_on_the_results": {"notes": ["The free electrons' plasma energy is 4.71 eV (5.1 across c and 3.7 along c). The plasmon is given for light polarised across c, where the crystal conducts best. With the transitions between bands, the lowest plasmon lies at 13.37 eV, where that polarisation's ε₁ rises through zero and ε₂, with the free electrons' part, is 0.21.", "For light polarised across c, the ε₂ of the transitions between bands is already over 1 at 0.3 eV, the lowest energy that is looked at, so no onset is given. A clear window, in which it stays under 1 just above the plasmon, is looked for only where the plasmon lies under 5 eV.", "The absorption of a small sphere of it in water has no strong, clear peak between 0.5 and 5 eV, but rises to 85 μm² per μm³ by 5 eV. The sphere's plasmon needs ε₁ near −3.5 and a small ε₂."]}, "run_times": {"this_property": ["r²SCAN single point with independent-particle optics (11 atoms, 196 k-points, 98-point k-mesh for the optics, 183 bands, k·p interpolation between the k-points): 2.0 min on 4 vCPUs (Intel Xeon)."]}}